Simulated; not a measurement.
{"formula": "Sc6Co5Cu", "space_group": "Immm", "property": "electric field gradients and quadrupole couplings", "method": {"name": "r²SCAN", "program": "dft", "known_error": "In our tests on 74 crystals, none a known magnet or with a U, 83 quadrupole couplings lay typically 10% from the measured ones, but small ones can be far off, and in four salts with nearly degenerate d orbitals Fe's Mössbauer splittings were mostly 1.6 to 3 times too large."}, "notes": ["The gradients are for atoms at rest. Vzz is the tensor's principal value of largest size. A coupling is the size of eQVzz/h, for the isotope's tabulated quadrupole moment Q (Stone, IAEA, INDC(NDS)-0833, 2021). A site's number counts its element's sites in the structure's order.", "The gradients are those of the magnetic state, whose order, uneven filling of the orbitals or slight distortion can give a site a gradient or an asymmetry that the structure's symmetry forbids. Where it makes a site's atoms differ, the largest is given. An NQR line leaves out the hyperfine field of that order, which would split it.", "The remaining notes are on the crystal's structure and ground state.", "r²SCAN puts the magnetic metals Cr, Fe and Co too low in energy beside many of their compounds, so one that has been made can seem unstable, most of all where that element is among its competing phases.", "r²SCAN can give a metal moments that are too large, or that the real one lacks, and can choose the wrong order."], "caution": "Some of these results are doubtful; see the notes after them.", "structure": {"cell": {"a": 4.479, "b": 6.347, "c": 13.397}, "sites": [["Sc", "4g", 0, 0.241, 0], ["Sc", "8l", 0, 0.2547, 0.3299], ["Co", "2b", 0, 0.5, 0.5], ["Co", "4i", 0, 0, 0.1661], ["Co", "4j", 0.5, 0, 0.3345], ["Cu", "2c", 0.5, 0.5, 0]], "relaxed_in": "r²SCAN", "starting_structure": "a calculated one from the Alexandria database"}, "values": {"sites": {"Sc1": {"Vzz_1e21_V_per_m2": 0.57, "asymmetry": 0.54, "isotope": "45Sc", "quadrupole_coupling_size_MHz": 3.02, "highest_NQR_line_MHz": 0.627}, "Sc2": {"Vzz_1e21_V_per_m2": 0.58, "asymmetry": 0.08, "isotope": "45Sc", "quadrupole_coupling_size_MHz": 3.09, "highest_NQR_line_MHz": 0.661}, "Co1": {"Vzz_1e21_V_per_m2": 3.17, "asymmetry": 0.12, "isotope": "59Co", "quadrupole_coupling_size_MHz": 32.2, "highest_NQR_line_MHz": 6.9}, "Co2": {"Vzz_1e21_V_per_m2": 0.51, "asymmetry": 0.31, "isotope": "59Co", "quadrupole_coupling_size_MHz": 5.19, "highest_NQR_line_MHz": 1.1}, "Co3": {"Vzz_1e21_V_per_m2": -1.77, "asymmetry": 0.41, "isotope": "59Co", "quadrupole_coupling_size_MHz": 18.0, "highest_NQR_line_MHz": 3.8}, "Cu": {"Vzz_1e21_V_per_m2": 0.2, "asymmetry": 0.53, "Vzz_axis": "along a", "isotope": "63Cu", "quadrupole_coupling_size_MHz": 1.06, "highest_NQR_line_MHz": 0.557}}}, "ground_state": {"method": "r²SCAN", "program": "dft", "energy_above_hull_meV_per_atom": 3, "magnetic_order": "ferromagnetic"}, "notes_on_the_results": {"notes": ["At Cu, a coarser mesh of k-points changes the gradient by 7%.", "By Löwdin's projections, Cu's d orbitals hold 9.67 electrons, and dxy + dx²−y² − (dxz + dyz)/2 − dz² is 0.00, with z along the axis of Vzz. These counts move charge from anions to cations, so they compare only between sites with like neighbours, and to about 0.03 electron. A positive imbalance makes Vzz more positive, but uneven p orbitals, which aren't counted, often outweigh it.", "At Sc1, Sc2, Co1, Co2 and Co3, a coarser mesh of k-points may change the gradient by up to a quarter, or by 0.04 × 10²¹ V/m² where it is small."]}, "run_times": {"this_property": ["r²SCAN single point with electric field gradients, 2 runs (12 atoms, spin-polarised): 66 s (480 k-points) and 93 s (960 k-points) on 16 vCPUs (AMD EPYC).", "r²SCAN single point (12 atoms, 480 k-points, spin-polarised): 75 s on 16 vCPUs (AMD EPYC).", "Together these used 62 vCPU-minutes."]}}